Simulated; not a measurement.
{"formula": "CsEuZnSe3", "space_group": "Cmcm", "property": "relaxed structure and formation energy", "method": {"name": "r²SCAN+rVV10", "program": "dft"}, "notes": ["A learned potential took the relaxation's first steps, and DFT finished it. No distortion of lower symmetry was looked for, except any that an order of spins or orbitals brings, so the crystal may be unstable against one.", "The hull is built from a list of measured and predicted phases of these elements, in the same method. Most of those were relaxed by a learned potential and then loosely by DFT, which in a few left the potential's cell as it was.", "The states at the Fermi level are averaged over about 0.1 eV.", "A label such as Se1 counts that element's sites, in the structure's order.", "Our list of phases has no other structure of this formula, so none was compared.", "r²SCAN puts Eu's filled 4f levels too high, which narrows the gap of a compound of divalent Eu or closes it, and its volume can be 5% too small."], "caution": "Some of these results are doubtful; see the notes after them.", "values": {"formation_energy_eV_per_atom": -1.485, "energy_above_hull_meV_per_atom": 22, "cohesive_energy_eV_per_atom": 3.65, "band_gap_eV": 0.0, "states_at_fermi_level_per_eV_per_atom": 0.43, "unenhanced_sommerfeld_coefficient_mJ_per_K2_per_mol_of_atoms": 1.02, "density_g_per_cm3": 5.28, "volume_Å3_per_atom": 30.75, "magnetic_order": "antiferromagnetic", "kind_of_order_is_decided_in_this_method": false, "net_moment_μB_per_formula_unit": 0.0, "dimensions_of_bonding": 3, "is_polar": false, "nearest_neighbours_Å": {"Zn–Se": 2.43, "Eu–Se": 2.92, "Cs–Se": 3.6}, "neighbours": {"Cs": "8 Se (2 at 3.60, 4 at 3.68 and 2 at 3.98 Å)", "Eu": "6 Se (4 at 2.92 and 2 at 2.93 Å) [EuSe₆ octahedron, angles 87 to 93°]", "Zn": "4 Se (2 at 2.43 and 2 at 2.56 Å) [ZnSe₄ tetrahedron, angles 107 to 118°]", "Se1": "2 Zn at 2.56 Å (110° apart), 2 Eu at 2.93 Å and 2 Cs at 3.60 Å", "Se2": "1 Zn at 2.43 Å, 2 Eu at 2.92 Å and 3 Cs (2 at 3.68 and 1 at 3.98 Å)"}, "shortest_distances_of_other_pairs_Å": {"Eu–Zn": 3.57}, "lowest_mixture_of_other_formulas": [{"formula": "Cs2Zn3Se4", "space_group": "Ibam", "share_of_atoms": 0.5, "formation_energy_eV_per_atom": -1.108, "structure_is_by_analogy": true}, {"formula": "CsEu3Se4", "space_group": "P6_3/mmc", "share_of_atoms": 0.318, "formation_energy_eV_per_atom": -2.132, "structure_is_by_analogy": true}, {"formula": "EuSe2", "space_group": "P2_1", "share_of_atoms": 0.143, "formation_energy_eV_per_atom": -1.651, "structure_is_by_analogy": true}, {"formula": "Cs2Se3", "space_group": "Cmc2_1", "share_of_atoms": 0.04, "formation_energy_eV_per_atom": -1.013, "structure_is_from": "the Materials Project"}], "energy_above_that_mixture_meV_per_atom": 22}, "structure": {"cell": {"a": 4.204, "b": 15.626, "c": 11.234}, "sites": [["Cs", "4c", 0, 0.261, 0.25], ["Eu", "4a", 0, 0, 0], ["Zn", "4c", 0, 0.5412, 0.25], ["Se", "4c", 0, 0.9476, 0.25], ["Se", "8f", 0, 0.3786, 0.5644]], "relaxed_in": "r²SCAN+rVV10", "before_relaxation": {"source": "a calculated one, made by putting other elements into a structure from the Materials Project or the Crystallography Open Database and relaxing it with the learned potential PET-OMat", "space_group": "Cmcm", "cell": {"a": 4.28, "b": 16.135, "c": 11.367}, "sites": [["Cs", "4c", 0, 0.2596, 0.25], ["Eu", "4a", 0, 0, 0], ["Zn", "4c", 0, 0.5374, 0.25], ["Se", "4c", 0, 0.9463, 0.25], ["Se", "8f", 0, 0.3822, 0.5662]]}}, "notes_on_the_results": {"notes": ["Through its 6 Se, Eu shares edges with 2 Eu and 4 Zn, and corners with 2 Eu (Eu–Se–Eu 148°). Through its 4 Se, Zn shares edges with 4 Eu, and corners with 2 Zn (Zn–Se–Zn 110°). That count leaves out Cs.", "The formation energy is relative to bcc Cs, distorted bcc Eu (antiferromagnetic in r²SCAN+rVV10), hcp Zn and trigonal Se.", "The relaxed crystal is itself among the listed phases, one built by analogy with a form of CsSmZnSe₃.", "The magnetic order is undecided, since the lowest states are too close to rank with confidence.", "r²SCAN+rVV10 can choose the wrong magnetic order in a metal."], "on_the_method": {"known_error": "On compounds with a large volume per atom in our tests, it missed measured formation enthalpies by 0.06 eV per atom and volumes by 1.7% on average. Its competing phases and elements may have used any of our builds. Put on one zero, their energies agreed within 0.13 meV per atom in nine of ten, but about one magnetic run in fifty ended in another state."}}, "run_times": {"relaxation_and_ground_state": ["r²SCAN+rVV10 single point (12 atoms, 24 k-points, spin-polarised): 33 s on 4 vCPUs (AMD EPYC).", "r²SCAN+rVV10 single point, 15 runs (spin-polarised): from 11 s (12 atoms, 144 k-points, light settings) to 90 s (24 atoms, 80 k-points, light settings) on 16 vCPUs, summing to 7.8 min.", "r²SCAN+rVV10 relaxation (12 atoms, 120 k-points, spin-polarised, 5 steps): 21 s on 16 vCPUs (AMD EPYC).", "r²SCAN+rVV10 single point with band energies (24 atoms, 144 k-points, bands at 87 k-points, spin-polarised): 2.3 min on 16 vCPUs (AMD EPYC).", "Together these used 2.8 vCPU-hours."]}}